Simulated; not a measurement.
{"formula": "YZr2Al", "space_group": "Cmcm", "property": "relaxed structure and formation energy", "method": {"name": "r²SCAN", "program": "dft", "known_error": "On alloys and other crystals with few anions or none in our tests, it missed measured formation enthalpies by 0.05 eV per atom and volumes by 1.5% on average. Its competing phases and elements may have used any of our builds. Put on one zero, their energies agreed within 0.13 meV per atom in nine of ten, but about one magnetic run in fifty ended in another state."}, "notes": ["A learned potential took the relaxation's first steps, and DFT finished it. No distortion of lower symmetry was looked for, except any that an order of spins or orbitals brings, so the crystal may be unstable against one.", "The hull is built from a list of measured and predicted phases of these elements, in the same method. Most of those were relaxed by a learned potential and then loosely by DFT, which in a few left the potential's cell as it was.", "In our tests the cohesive energies of 22 transition metals missed by 0.4 eV per atom on average, and a compound carries its elements' errors in proportion.", "The states at the Fermi level are averaged over about 0.1 eV.", "A label such as Zr1 counts that element's sites, in the structure's order.", "The formation energy is relative to hcp Y (ferromagnetic in r²SCAN, unlike the real metal; the moments lower that metal by about 40 meV per Y atom), ω-Zr (lower in r²SCAN than its usual form) and fcc Al.", "Our list of phases has no other structure of this formula, so none was compared."], "values": {"formation_energy_eV_per_atom": -0.204, "energy_above_hull_meV_per_atom": 99, "cohesive_energy_eV_per_atom": 4.98, "band_gap_eV": 0.0, "states_at_fermi_level_per_eV_per_atom": 1.07, "unenhanced_sommerfeld_coefficient_mJ_per_K2_per_mol_of_atoms": 2.52, "density_g_per_cm3": 5.04, "volume_Å3_per_atom": 24.59, "magnetic_order": "none", "dimensions_of_bonding": 3, "is_polar": false, "nearest_neighbours_Å": {"Zr–Al": 3.01, "Y–Al": 3.15}, "neighbours": {"Y": "5 Al (4 at 3.15 and 1 at 3.19 Å), 4 Zr (2 at 3.55 and 2 at 3.63 Å) and 4 Y at 3.90 Å", "Zr1": "2 Al at 3.01 Å, 8 Zr (4 at 3.06, 2 at 3.14 and 2 at 3.22 Å) and 2 Y at 3.63 Å [cuboctahedron]", "Zr2": "2 Al at 3.02 Å, 8 Zr (4 at 3.06 and 4 at 3.22 Å) and 2 Y at 3.55 Å [cuboctahedron]", "Al": "4 Zr (2 at 3.01 and 2 at 3.02 Å) and 5 Y (4 at 3.15 and 1 at 3.19 Å)"}, "lowest_mixture_of_other_formulas": [{"formula": "Zr3Al", "space_group": "Pm-3m", "share_of_atoms": 0.4, "formation_energy_eV_per_atom": -0.309, "structure_is_from": "the Materials Project"}, {"formula": "Zr4Al3", "space_group": "P6/mmm", "share_of_atoms": 0.35, "formation_energy_eV_per_atom": -0.512, "structure_is_from": "the Materials Project"}, {"formula": "Y", "share_of_atoms": 0.25}], "energy_above_that_mixture_meV_per_atom": 99}, "structure": {"cell": {"a": 4.384, "b": 21.049, "c": 4.264}, "sites": [["Y", "4c", 0, 0.1924, 0.25], ["Zr", "4c", 0, 0.5548, 0.25], ["Zr", "4c", 0, 0.9427, 0.25], ["Al", "4c", 0, 0.344, 0.25]], "relaxed_in": "r²SCAN", "before_relaxation": {"source": "a calculated one from the Alexandria database", "space_group": "Cmcm", "cell": {"a": 4.398, "b": 20.956, "c": 4.243}, "sites": [["Y", "4c", 0, 0.1928, 0.25], ["Zr", "4c", 0, 0.5553, 0.25], ["Zr", "4c", 0, 0.9423, 0.25], ["Al", "4c", 0, 0.3434, 0.25]]}}, "notes_on_the_results": {"notes": ["No lower state came from starting with parallel or opposed spins."]}, "run_times": {"relaxation_and_ground_state": ["The learned potential PET-MAD, first guess at the structure, which DFT may not use (8 atoms): 11 s on 4 vCPUs (Intel Xeon).", "r²SCAN single point, 17 runs (8 atoms): from 7 s (160 k-points, light settings) to 42 s (160 k-points, spin-polarised, light settings) on 4 vCPUs (AMD EPYC), summing to 5.2 min.", "r²SCAN single point, 2 runs (16 atoms, 80 k-points, spin-polarised, light settings): 18 to 19 s each on 16 vCPUs.", "r²SCAN relaxation (8 atoms, 243 k-points, 6 steps): 10 s on 16 vCPUs (Intel Xeon).", "r²SCAN single point with band energies (8 atoms, 270 k-points, bands at 194 k-points): 9 s on 16 vCPUs (AMD EPYC).", "Together these used 36 vCPU-minutes."]}}